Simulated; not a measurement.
{"formula": "K6FeBr8", "space_group": "I4/mmm", "property": "magnetic ordering temperature, exchange couplings and magnons", "method": {"name": "r²SCAN+U+rVV10 (U = 2.5 eV on Fe) fit to collinear orders' energies, with a classical Monte Carlo", "program": "The DFT code and UppASD 6.0.2", "known_error": "On oxides and fluorides with a U it was mostly too low, and came within a quarter of the measured ordering temperature for 7 of 9 in our first test but only 1 of 11 in a second, where it gave 0.1 to 2 times the measured one, and it was far too high for a ferromagnetic iodide."}, "notes": ["These values belong to the calculated collinear order, which may well not be the real one, and another order would have others.", "The couplings are from the energies of collinear orders, with the relaxed crystal held. 6 runs were made, in cells of up to 30 atoms. The k-meshes have 8 to 15 points.", "The model leaves out anisotropy, which can hold a collinear order against a small gain.", "The Curie–Weiss temperature is much rougher than an ordering temperature, and can have the wrong sign where couplings compete.", "A coupling's neighbours are the number of such pairs that an atom of its first site has, on average.", "With the same couplings, quantum spins S would have mean-field and Curie–Weiss temperatures (S + 1)/S times as large as these classical ones.", "With a U the couplings and magnons may still be too strong. Classical spins order too low, which can hide that in the temperature.", "The remaining notes are on the crystal's structure and ground state.", "In our tests on five chlorides and bromides, the gap in r²SCAN with a U was up to 1.5 eV too narrow.", "r²SCAN+U+rVV10 can choose the wrong magnetic order, or give one to a crystal that really has none.", "With a U, an order of the d orbitals can distort a crystal far more than it really does."], "caution": "Some of these results are doubtful; see the notes after them.", "values": {"curie_temperature_K": null, "mean_field_temperature_K": null, "curie_weiss_temperature_K": -0.97, "model_keeps_the_order": false, "magnon_bandwidth_meV": null, "mean_spins_with_what_they_induce_μB": {"Fe": 4.0}, "chief_couplings": [{"pair": "Fe–Fe", "distance_Å": 9.1, "neighbours": 2, "J_meV": -0.02}, {"pair": "Fe–Fe", "distance_Å": 9.12, "neighbours": 10, "J_meV": -0.02}]}, "structure": {"cell": {"a": 9.111, "c": 12.896}, "sites": [["K", "4c", 0, 0.5, 0], ["K", "8f", 0.25, 0.25, 0.25], ["Fe", "2a", 0, 0, 0], ["Br", "4d", 0, 0.5, 0.25], ["Br", "4e", 0, 0, 0.2114], ["Br", "8h", 0.2086, 0.2086, 0]], "relaxed_in": "r²SCAN+U+rVV10 (U = 2.5 eV on Fe)", "starting_structure": "a calculated one, made by putting other elements into a structure from the Materials Project or the Crystallography Open Database and relaxing it with the learned potential PET-OMat"}, "ground_state": {"method": "r²SCAN+U+rVV10", "program": "dft", "energy_above_hull_meV_per_atom": 30, "magnetic_order": "ferromagnetic", "kind_of_order_is_decided_in_this_method": false}, "notes_on_the_results": {"notes": ["They are fitted to E = −Σ J e·e over pairs of unit vectors, so a positive J favours parallel spins. There are 2 couplings, out to 9.1 Å, which take in those of longer bonds. The fit misses the energies by 0.00 meV per spin, where those energies span 0.17 meV per spin. One of the orders lies 0.17 meV per spin below the calculated order.", "All of one atom's couplings add up to: Fe −0.25 meV.", "Cooled in UppASD, the model ends in a spiral or canted state, 0.17 meV per spin below this order. In that state the Fe–Fe pairs at 9.10 Å that are parallel in this order have a mean cosine of −1.00, and the Fe–Fe pairs at 9.12 Å that are parallel in this order have a mean cosine of −0.20.", "In a classical Monte Carlo (UppASD) the cooled state orders at 0.14 K, against 0.36 K in mean field. Since that state isn't the collinear order that was calculated, neither of its temperatures is given as a value. In one direction its order has next to no stiffness, since its layers or chains are hardly coupled or since couplings cancel, and a lone layer or chain of such spins never quite orders. So the Monte Carlo's figure is only an estimate: the temperature at which the order spreads across the finite sample that was simulated, or across one of its layers. Whether and where the real crystal orders would depend on its anisotropy and on quantum fluctuations, which are left out.", "The remaining notes are on the crystal's structure and ground state.", "The crystal's structure is within 0.1 Å of space group Fm-3m.", "The crystal's relaxation began in space group Fm-3m with 15 atoms in the primitive cell, and didn't keep that symmetry.", "The magnetic order is undecided, since the lowest states are too close to rank with confidence. The spins lie 9.1 Å or more apart and hardly couple, so they would be paramagnetic at all but the lowest temperatures.", "The gap depends on the order: in r²SCAN+U+rVV10 and on the same k-points, another state, with opposed spins and no net moment, has a gap that is 0.05 eV wider."]}, "run_times": {"this_property": ["r²SCAN+U+rVV10 single point, 6 runs (30 atoms, spin-polarised): from 13 s to 30 s (both of those: 8 k-points) on 16 vCPUs (Intel Xeon), summing to 1.9 min.", "UppASD, classical Heisenberg Monte Carlo temperature scan with the model's ground state (1 spin and 6 couplings per cell, supercells of some thousands of spins): 1.8 min on 16 vCPUs (AMD EPYC).", "Together these used 59 vCPU-minutes."]}}